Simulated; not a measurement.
{"formula": "Ni2CuZn", "space_group": "P4/mmm", "property": "plasma frequency and Fermi velocity", "method": {"name": "r²SCAN", "program": "The DFT code and BoltzTraP2 26.3.1", "known_error": "In our tests on 28 metals, its plasma frequencies missed the measured ones by 13% in the median and were mostly too high, most of all in the magnets Fe and FeSn, at 1.7 and 2.6 times the measured."}, "notes": ["BoltzTraP2 interpolated the bands from 385 irreducible k-points. The sums over the Fermi surface are at 300 K, without spin–orbit coupling. The plasma frequency is Drude's, unscreened. All electrons are taken to have one mean free path λ, which isn't calculated. Correlations that make electrons heavier are left out."], "caution": "The crystal's structure or ground state is in some doubt; see the notes after the results.", "structure": {"cell": {"a": 3.622, "c": 3.418}, "sites": [["Ni", "2e", 0, 0.5, 0.5], ["Cu", "1a", 0, 0, 0], ["Zn", "1c", 0.5, 0.5, 0]], "relaxed_in": "r²SCAN", "starting_structure": "a calculated one from the Alexandria database"}, "values": {"plasma_frequency_eV": 5.63, "rms_fermi_velocity_1e5_m_per_s": 4.9, "resistivity_times_mean_free_path_1e-16_ohm_m2": 8.21, "lowest_plasma_frequency_eV": 5.48, "highest_plasma_frequency_eV": 5.92, "resistivity_times_mean_free_path_along_best_axis_1e-16_ohm_m2": 7.73, "resistivity_times_mean_free_path_along_worst_axis_1e-16_ohm_m2": 8.47}, "ground_state": {"method": "r²SCAN", "program": "dft", "energy_above_hull_meV_per_atom": 30, "magnetic_order": "none"}, "notes_on_the_results": {"notes": ["The plasma frequency is 5.48 eV in the ab plane and 5.92 along c, with a root mean square of 5.63. On their own k-mesh, these sums have 0.57 states per eV and atom at the Fermi level.", "The resistivity times λ is 8.47 × 10⁻¹⁶ Ω m² in the ab plane and 7.73 along c, with a harmonic mean of 8.21.", "The remaining notes are on the crystal's structure and ground state.", "Another structure of this formula, one from the Materials Project in space group Fm-3m, lies 8 meV per atom below the crystal."]}, "run_times": {"this_property": ["r²SCAN single point with band energies, 3 runs (4 atoms, 972 k-points): from 13 s (bands at 164 k-points) to 19 s (bands at 320 k-points) on 4 vCPUs (Intel Xeon), summing to 51 s.", "BoltzTraP2, band interpolation and Boltzmann transport, 2 runs (4 atoms, 8 bands): 14 s (164 irreducible k-points) and 15 s (385 irreducible k-points) on 4 vCPUs (AMD EPYC).", "Together these used 5.3 vCPU-minutes."]}}